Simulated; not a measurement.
{"formula": "MgGa2Te4", "space_group": "R-3m", "property": "one free layer's structure and bands, and the energy to peel it off the crystal", "method": {"name": "r²SCAN+rVV10, with HSE06 for the gap that is marked so", "program": "dft", "known_error": "In our tests its exfoliation energies lay within the wide scatter of measurements for three crystals and 35% under the one measurement for a fourth, the gaps of 11 monolayers were on average a fifth narrower than tunnelling spectra give on a substrate (which itself narrows them), and the ionisation energies of three dichalcogenides were within 0.15 eV of the usual values on a substrate, so that with the narrow gaps their affinities came out 0.4 to 0.6 eV too large, while wide-gap BN's ionisation energy was 1.5 eV too small. Those tests were all without HSE06."}, "notes": ["The layer's other figures leave out spin–orbit coupling.", "The shortest contact between the crystal's layers is Te–Te.", "The layer was relaxed with about 14 Å of vacuum between its images, keeping its symmetry, and wasn't tested for distortions or unstable vibrations. Its cell is converged to about 0.3% by its stress, with any steps made between relaxations in fixed cells.", "The space group and the ground state are the bulk crystal's, as are the sizes of the errors in the later notes, though their warnings about the method hold for the layer too.", "The remaining notes are on the crystal's structure and ground state.", "With spin–orbit coupling a gap in r²SCAN+rVV10 is usually too narrow, so it needn't be nearer the real one than the gap without."], "caution": "Some of these results are doubtful; see the notes after them.", "values": {"exfoliation_energy_meV_per_Å2": 15.1, "exfoliation_energy_meV_per_atom": 33, "exfoliation_energy_from_a_better_stacking_meV_per_Å2": 15.4, "layer_band_gap_eV": 0.51, "layer_gap_is_direct": null, "layer_least_direct_gap_eV": 0.52, "layer_least_direct_gap_at": "Γ", "layer_band_gap_hse06_eV": 0.87, "layer_band_gap_with_spin_orbit_eV": 0.27, "layer_ionisation_energy_eV": 4.67, "layer_electron_affinity_eV": 4.16, "layer_magnetic_order": "none", "layer_thickness_between_outermost_nuclei_Å": 10.47, "layer_strain_when_freed_percent": 0.0, "layer_spacing_in_the_crystal_Å": 13.95, "shortest_contact_between_layers_Å": 4.25}, "structure": {"free_layer": {"layer_group_in_its_standard_setting": "p-3m1", "cell": {"a": 4.217, "b": 4.217, "gamma": 120.0}, "columns": ["element", "x", "y", "height_Å"], "atoms": [["Mg", 0.0, 0.0, 0.0], ["Ga", 0.3333, 0.6667, -4.052], ["Ga", 0.6667, 0.3333, 4.052], ["Te", 0.0, 0.0, -5.235], ["Te", 0.3333, 0.6667, -1.526], ["Te", 0.6667, 0.3333, 1.526], ["Te", 0.0, 0.0, 5.235]], "relaxed_in": "r²SCAN+rVV10"}, "bulk_crystal": {"cell": {"a": 4.217, "c": 41.854}, "sites": [["Mg", "3a", 0, 0, 0], ["Ga", "6c", 0, 0, 0.2365], ["Te", "6c", 0, 0, 0.1251], ["Te", "6c", 0, 0, 0.2969]], "relaxed_in": "r²SCAN+rVV10", "starting_structure": "a guess, made by putting other elements into a known structure and scaling its cell"}}, "ground_state": {"method": "r²SCAN+rVV10", "program": "dft", "energy_above_hull_meV_per_atom": 27, "magnetic_order": "none"}, "notes_on_the_results": {"notes": ["By an estimate from runs of rigid layers, the crystal would gain 0.3 meV/Å² by sliding its layers to another stacking.", "The layer's gap comes out indirect, with its valence top at a point 0.2 of the way from Γ to M and its conduction bottom at Γ, but by under 0.1 eV, too little for the method to settle.", "In HSE06, by the DFT code, at the same positions and without spin–orbit coupling, the layer's gap is 0.87 eV, direct or nearly so. The crystal's gap in HSE06 is 0.63 eV.", "In the DFT code's r²SCAN+rVV10, the layer's gap is 0.27 eV with spin–orbit coupling and 0.51 eV without. The gaps alone don't show whether it has inverted the bands.", "The remaining notes are on the crystal's structure and ground state.", "The crystal lies 27 meV per atom above another structure of this formula, one built by analogy with a form of ZnGa₂Te₄, in space group I-4.", "In r²SCAN+rVV10, a gap as narrow as this crystal's is often half the real one, or less."]}, "run_times": {"this_property": ["r²SCAN+rVV10 single point, 6 runs (7 atoms): from 5 s (36 k-points, cell with vacuum) to 13 s (192 k-points) on 4 vCPUs (AMD EPYC), summing to 59 s.", "r²SCAN+rVV10 single point (7 atoms, 192 k-points): 7 s on 16 vCPUs (AMD EPYC).", "r²SCAN+rVV10 relaxation in a fixed cell, 2 runs (7 atoms, 64 k-points, cell with vacuum): 9 s (2 steps) and 11 s (4 steps) on 4 vCPUs (AMD EPYC).", "r²SCAN+rVV10 single point with band energies, 2 runs (7 atoms, 64 k-points, bands at 72 k-points, cell with vacuum): 7 to 9 s each on 16 vCPUs (AMD EPYC).", "r²SCAN+rVV10 single point with band energies, 10 runs (7 atoms, 64 k-points, cell with vacuum): from 9 s (bands at 12 k-points) to 12 s (bands at 20 k-points) on 4 vCPUs (AMD EPYC), summing to 1.8 min.", "HSE06 single point with band energies, 3 runs (7 atoms): from 23 s (100 k-points, bands at 2 k-points) to 38 s (100 k-points, bands at 3 k-points) on 16 vCPUs (AMD EPYC), summing to 88 s.", "r²SCAN+rVV10+SOC single point with band energies, 2 runs (7 atoms, 36 k-points, cell with vacuum): 6 s (with a search for the band edges over many further k-points) and 7 s (bands at 11 k-points) on 16 vCPUs (AMD EPYC).", "Together these used 45 vCPU-minutes."]}}